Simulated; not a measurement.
{"formula": "Ce(C2H3O2)(SO4)·2H2O", "space_group": "P-1", "property": "a calculation that gave no result", "of": {"calculation": "the dielectric response"}, "method": {"name": "the dielectric response, for the crystal as relaxed in r²SCAN+rVV10", "program": "dft"}, "notes": ["Perturbation theory here doesn't take r²SCAN+rVV10 with spin. So this calculation moves atoms for the vibrations and the Born charges, and takes the electronic permittivity from HSE06, or failing that from PBEsol. It also repeats the whole in PBEsol, for comparison.", "The remaining notes are on the crystal's structure and ground state.", "r²SCAN leaves the 4f electron of trivalent Ce at the Fermi level, which can make an insulator a metal. A partly filled 4f shell has several states in r²SCAN, and a calculation can end in one that is up to 0.1 eV per atom above the lowest.", "r²SCAN+rVV10 can choose the wrong magnetic order, or give one to a crystal that really has none."], "caution": "The crystal's structure or ground state is in some doubt; see the notes after the results.", "structure": {"cell": {"a": 6.809, "b": 6.959, "c": 8.677, "alpha": 111.6, "beta": 89.48, "gamma": 107.33}, "sites": [["Ce", "2i", 0.1216, 0.3542, 0.1343], ["H", "2i", 0.0724, 0.9805, 0.7046], ["H", "2i", 0.1117, 0.1992, 0.43], ["H", "2i", 0.1803, 0.6927, 0.5103], ["H", "2i", 0.4042, 0.6893, 0.4542], ["H", "2i", 0.437, 0.958, 0.3378], ["H", "2i", 0.4211, 0.0571, 0.8339], ["H", "2i", 0.5001, 0.1769, 0.2633], ["C", "2i", 0.2643, 0.886, 0.1116], ["C", "2i", 0.4566, 0.0021, 0.2292], ["O", "2i", -0.0004, 0.1769, 0.3475], ["O", "2i", 0.1617, 0.5207, 0.7298], ["O", "2i", 0.1762, 0.6847, 0.0767], ["O", "2i", 0.1869, 0.9833, 0.0418], ["O", "2i", 0.2059, 0.2576, 0.8375], ["O", "2i", 0.2561, 0.635, 0.4175], ["O", "2i", 0.3168, 0.2504, 0.5709], ["O", "2i", 0.4966, 0.4553, 0.1739], ["S", "2i", 0.2972, 0.3945, 0.7407]], "relaxed_in": "r²SCAN+rVV10", "starting_structure": "a measured one from the Crystallography Open Database"}, "ground_state": {"method": "r²SCAN+rVV10", "program": "dft", "energy_above_hull_meV_per_atom": 34, "magnetic_order": "ferromagnetic", "kind_of_order_is_decided_in_this_method": false}, "notes_on_the_results": {"notes": ["The electrons did not reach self-consistency.", "The remaining notes are on the crystal's structure and ground state.", "The magnetic order is undecided, since the lowest states are too close to rank with confidence.", "The magnetic order is in doubt, since the runs that ranked the orders may have filled the orbitals differently.", "Beside the open 4f shell of trivalent Ce, the gap in r²SCAN+rVV10 usually opens at the 4f levels, and one of this size was typically a third of HSE06's in our tests."]}, "run_times": {"this_calculation": ["r²SCAN+rVV10 finite-difference Γ-point phonons with their ground state, with its SCF unconverged (38 atoms, 80 k-points, spin-polarised): 5.3 min on 16 vCPUs (Intel Xeon).", "r²SCAN+rVV10 single point with Berry-phase polarisation, with its SCF unconverged, 2 runs (38 atoms, 180 k-points, spin-polarised): 9.4 to 21 min each on 16 vCPUs (Intel Xeon).", "Together these used 9.6 vCPU-hours."]}}